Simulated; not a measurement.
{"formula": "ScCr6Ge6", "space_group": "Amm2", "property": "surface energy and work function", "of": {"face": "(1 0 0)", "terminations": ["2 Ge, with Ge at 1.30 Å beneath it as cut", "Ge, with 3 Cr at 0.76 Å beneath it as cut"]}, "method": {"name": "r²SCAN on a slab", "program": "dft", "known_error": "In our r²SCAN tests on four faces of Fe and Ni, work functions were 0.25 to 1.0 eV too low, and Fe's mean surface energy matched measurement; other magnets' are untested."}, "notes": ["The slab was started in the crystal's magnetic order, and no other was tried at the face.", "The surface stress is rough: in our test on one face of a metal, it went from 0.8 to 1.9 N/m with the mesh and the thickness.", "The moments are sizes, for each element's outermost atoms, however deep those lie. Each is within a sphere whose radius is about 0.4 of its atom's shortest bond, so a change in that bond at the face changes the value by that alone.", "The cut breaks 25.0 Cr–Ge (2.56 to 2.58 Å) and 4.2 Ge–Ge (2.61 Å) bonds per nm², for the two new faces together.", "The slab's two sides differ, so its energy and stress are their means, and any pair of numbers is in the order of the terminations.", "The slab is bare and stoichiometric. A learned potential (PET-OMat) chose its cut and starting positions, from which r²SCAN relaxed it, with its middle held. A reconstruction may have been missed, and no other thickness was tried.", "The remaining notes are on the crystal's structure and ground state.", "r²SCAN can give a metal moments that are too large, or that the real one lacks, and can choose the wrong order.", "r²SCAN's large moments on Cr made several metals' volumes over 5% too large in our tests."], "caution": "The crystal's structure or ground state is in some doubt; see the notes after the results.", "values": {"mean_surface_energy_J_per_m2": 1.34, "work_function_eV": [4.98, 4.9], "mean_tensile_surface_stress_averaged_over_directions_N_per_m": 1.3, "outer_atoms_move_out_from_slab_middle_A": [{"Ge": 0.12}, {"Ge": -0.07}], "moment_within_spheres_of_topmost_atoms_μB": [{"Cr": 2.69}, {"Cr": 3.16}], "their_moment_within_spheres_in_the_crystal_μB": [{"Cr": 2.62}, {"Cr": 2.62}]}, "structure": {"cell": {"a": 8.241, "b": 9.246, "c": 5.19}, "sites": [["Sc", "2a", 0, 0, 0], ["Cr", "4c", 0.2519, 0, 0.4785], ["Cr", "8f", 0.2491, 0.2433, 0.2612], ["Ge", "4c", 0.3419, 0, 0.9791], ["Ge", "4d", 0, 0.1608, 0.5095], ["Ge", "4e", 0.5, 0.1647, 0.5141]], "relaxed_in": "r²SCAN", "starting_structure": "a calculated one from the Materials Project", "slab": {"atoms": 52, "thickness_A": 16.5, "surface_cell": {"a": 5.19, "b": 9.25, "gamma": 90.0}}}, "ground_state": {"method": "r²SCAN", "program": "dft", "energy_above_hull_meV_per_atom": 0, "magnetic_order": "antiferromagnetic"}, "notes_on_the_results": {"notes": ["Another cut of this face gives 1.39 J/m².", "The remaining notes are on the crystal's structure and ground state.", "The crystal's relaxation began in space group P6/mmm with 13 atoms in the primitive cell, and didn't keep that symmetry.", "A non-collinear magnetic order, of which none was calculated, is likely to be lower."]}, "run_times": {"this_property": ["The learned potential PET-OMat, first guess at the structure, which DFT may not use (26 atoms): 11 s on 4 vCPUs (Intel Xeon).", "The learned potential PET-OMat, screening and relaxations of candidate slabs, 3 runs (at most 96 atoms): from 68 s (1 face) to 92 s (7 faces) on 16 vCPUs, summing to 3.9 min.", "r²SCAN relaxation in a fixed cell, 4 runs (spin-polarised, cell with vacuum): from 2.6 min (52 atoms, 28 k-points, 7 steps) to 6.7 min (52 atoms, 28 k-points, 15 steps) on 16 vCPUs, summing to 19 min.", "r²SCAN single point, 7 runs (spin-polarised): from 1.7 min (26 atoms, 528 k-points) to 8.8 min (52 atoms, 77 k-points, cell with vacuum) on 16 vCPUs, summing to 27 min.", "Together these used 13 vCPU-hours.", "These runs were for 4 cuts of its faces together."]}}